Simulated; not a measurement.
{"formula": "Ba6In2P", "space_group": "P2_1/c", "property": "magnetic ground state among collinear orders", "method": {"name": "r²SCAN", "program": "dft", "known_error": "On metals with no moment on V to Ni or in an f shell in our tests, it told rightly whether a magnet has a net moment or is an antiferromagnet in 4 of 7, gave moments to 7 of 18 that have no magnetic order, and made weak magnets' moments several times too large. Its competing phases and elements may have used any of our builds. Put on one zero, their energies agreed within 0.13 meV per atom in nine of ten, but about one magnetic run in fifty ended in another state."}, "notes": ["The moments are spins alone, and a site's is that within a sphere whose radius is about 0.4 of its atom's shortest bond.", "A label such as Ba1 counts that element's sites, in the structure's order."], "caution": "Some of these results are doubtful; see the notes after them.", "structure": {"cell": {"a": 8.119, "b": 11.042, "c": 11.421, "beta": 123.9}, "sites": [["Ba", "4e", 0.1673, 0.0432, 0.3169], ["Ba", "4e", 0.2063, 0.7477, 0.071], ["Ba", "4e", 0.3643, 0.1301, 0.0438], ["In", "4e", 0.2744, 0.0866, 0.686], ["P", "2a", 0, 0, 0]], "relaxed_in": "r²SCAN", "starting_structure": "a calculated one from the Alexandria database"}, "values": {"magnetic_order": "antiferromagnetic", "kind_of_order_is_decided_in_this_method": true, "net_moment_μB_per_formula_unit": 0.0, "site_moments_μB": {"Ba1": [0.05, -0.05], "In": [0.22, -0.22]}, "list_of_orders": [{"order": "the ground state's order (spins opposed in all of the In–In pairs at 4.31 Å, none at 6.33 Å and all at 6.41 Å)", "energy_meV_per_magnetic_atom": -5.1}, {"order": "parallel spins (0.1 μB on In)", "energy_meV_per_magnetic_atom": 0}, {"order": "spins opposed in all of the In–In pairs at 4.31 Å, none at 6.33 Å and half at 6.41 Å (0.3 μB on only half of the In)", "energy_meV_per_magnetic_atom": 3.3}, {"order": "parallel spins on In with the smaller In opposed (0.2 μB on only half of the In)", "energy_meV_per_magnetic_atom": 5.4}]}, "ground_state": {"method": "r²SCAN", "program": "dft", "energy_above_hull_meV_per_atom": 64}, "notes_on_the_results": {"notes": ["By their coarse meshes of k-points, the list's energies can be several meV off.", "Spins are opposed in all of the In–In pairs at 4.52 Å and in none at 6.26 Å. The spins form (1 0 −2) layers 1.1 to 4.5 Å apart, two up and two down. Only some starts reach its moments, and DFT often gives such a metal moments that the real one lacks, so this one's may not be real.", "This is the lowest state found from 14 collinear starts. The list's distances and energies, per In, are from rougher runs with fewer k-points, on the structure relaxed from parallel spins. With the two compared states relaxed and with the full k-points, this state lies 9.0 meV per In below parallel spins. The list leaves out further states, from +5.9 up."]}}